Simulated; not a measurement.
{"formula": "BaAg3In2", "space_group": "P6/mmm", "property": "plasma frequency and Fermi velocity", "method": {"name": "r²SCAN", "program": "The DFT code and BoltzTraP2 26.3.1", "known_error": "In our tests on 28 metals, its plasma frequencies missed the measured ones by 13% in the median and were mostly too high, most of all in the magnets Fe and FeSn, at 1.7 and 2.6 times the measured."}, "notes": ["BoltzTraP2 interpolated the bands from 1911 irreducible k-points. The sums over the Fermi surface are at 300 K, without spin–orbit coupling. The plasma frequency is Drude's, unscreened. All electrons are taken to have one mean free path λ, which isn't calculated. Correlations that make electrons heavier are left out."], "values": {"plasma_frequency_eV": 4.72, "rms_fermi_velocity_1e5_m_per_s": 5.93, "resistivity_times_mean_free_path_1e-16_ohm_m2": 14.9, "lowest_plasma_frequency_eV": 4.07, "highest_plasma_frequency_eV": 5.8, "resistivity_times_mean_free_path_along_best_axis_1e-16_ohm_m2": 11.3, "resistivity_times_mean_free_path_along_worst_axis_1e-16_ohm_m2": 17.7}, "structure": {"cell": {"a": 6.107, "c": 4.607}, "sites": [["Ba", "1a", 0, 0, 0], ["Ag", "3g", 0.5, 0, 0.5], ["In", "2c", "1/3", "2/3", 0]], "relaxed_in": "r²SCAN", "starting_structure": "a calculated one from the Alexandria database"}, "ground_state": {"method": "r²SCAN", "program": "dft", "energy_above_hull_meV_per_atom": 80, "magnetic_order": "none"}, "notes_on_the_results": {"notes": ["The plasma frequency is 4.07 eV in the ab plane and 5.80 along c, with a root mean square of 4.72. On their own k-mesh, these sums have 0.60 states per eV and atom at the Fermi level.", "The resistivity times λ is 17.7 × 10⁻¹⁶ Ω m² in the ab plane and 11.3 along c, with a harmonic mean of 14.9.", "The remaining notes are on the crystal's structure and ground state.", "Another structure of this formula, one from Alexandria in space group Cmcm, lies 29 meV per atom below the crystal."]}, "run_times": {"this_property": ["r²SCAN single point with band energies, 2 runs (6 atoms, 441 k-points): 17 s (bands at 60 k-points) and 22 s (bands at 128 k-points) on 4 vCPUs (Intel Xeon).", "r²SCAN single point with band energies, 8 runs (6 atoms, 441 k-points): from 5 s (bands at 297 k-points) to 34 s (bands at 955 k-points) on 16 vCPUs, summing to 2.0 min.", "BoltzTraP2, band interpolation and Boltzmann transport, 5 runs (6 atoms, 5 bands): from 7 s (60 irreducible k-points) to 32 s (1,911 irreducible k-points) on 4 vCPUs (Intel Xeon), summing to 71 s.", "Together these used 40 vCPU-minutes."]}}